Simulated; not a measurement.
{"formula": "PbS", "space_group": "Fm-3m", "property": "an insulator's gap by GW with its levels iterated, and r²SCAN's screening held", "method": {"name": "evGW₀, starting from the crystal as relaxed in r²SCAN+rVV10", "program": "VASP 6.6.1; our DFT code", "as_run": ["evGW₀, by VASP on top of our DFT code's G₀W₀, on the structure that r²SCAN+rVV10 relaxed in our DFT code, without spin–orbit coupling or phonons. The levels in G are iterated, while the orbitals and the screening stay r²SCAN's."], "by_quantity": ["band gap, least direct gap: evGW₀"], "in_general": "The quasiparticle levels are put back into the Green's function until they reproduce themselves, while the orbitals and the screening stay r²SCAN's. That suits s and p semiconductors, and fails where r²SCAN's bands are poor. Spin–orbit coupling and phonons are left out. On nine simple solids it missed measured gaps, with phonons' effect removed, by 0.1 eV on average and 0.4 at worst. Our DFT code calculates the first step and VASP the further cycles. Our own scripts extrapolate the first step in plane waves and k-points, add the cycles' change, and interpolate onto denser bands."}, "notes": ["evGW₀, by VASP on top of our DFT code's G₀W₀, on the structure that r²SCAN+rVV10 relaxed in our DFT code, without spin–orbit coupling or phonons. The levels in G are iterated, while the orbitals and the screening stay r²SCAN's.", "Convergence: the first step is our DFT code's, extrapolated in its k-mesh and basis. What the cycles add to it is VASP's, on 64 k-points with the screening cut off at 100 eV. The numerical error is about ±0.08 eV, its largest part from the first step's extrapolations.", "Spin–orbit coupling on Pb can narrow the gap by tenths of an eV or more where its p or d states form a band edge, above all a degenerate one."], "values": {"band_gap_by_evGW₀_in_eV": 0.95, "least_direct_gap_by_evGW₀_in_eV": 0.95}, "structure": {"cell": {"a": 5.941}, "sites": [["Pb", "4a", 0, 0, 0], ["S", "4b", 0.5, 0.5, 0.5]], "relaxed_in": "r²SCAN+rVV10", "starting_structure": "a measured one from the Crystallography Open Database"}, "notes_on_the_results": {"notes": ["Band gap by evGW₀: 0.95 eV, direct, at L.", "Between the two edge states r²SCAN gives a gap of 0.63 eV, one step of GW from it gives 0.92 and evGW₀ gives 0.95.", "One step keeps only the share Z of the correction, 0.77 at the top and 0.79 at the bottom, and iterating the levels restores part of the rest."], "on_the_method": {"caveats": ["The numerical error is about ±0.08 eV, its largest part from the first step's extrapolations."], "uncertainty_of_the_calculation": {"band gap": "0.08 eV"}}}, "run_times": {"this_calculation": ["Our DFT code, G₀W₀@r²SCAN quasiparticle energies with their ground state, 6 runs (2 atoms): from 2 s (2×2×2 k-mesh, 129 bands, 100 eV screening cutoff) to 2.7 min (2×2×2 k-mesh, 1,764 bands, 600 eV screening cutoff) on 4 vCPUs (Intel Xeon), summing to 5.8 min.", "Our DFT code, r²SCAN+rVV10 single point with band energies (2 atoms, 432 k-points, bands at 25 k-points): 2 s on 4 vCPUs (Intel Xeon)."]}}